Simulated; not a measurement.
{"material": "amorphous SiO₂/largely crystalline HfO₂ with an oxide layer of 50% Al and 50% Eu", "family": "dipole layers between amorphous silica and largely crystalline hafnia", "design": {"dopant": "Eu", "codopant": "Al", "share": 50}, "added_cations_1e14_per_cm2": {"Al": 3.63, "Eu": 3.63}, "method": "Learned potentials made this structure. NEP89 quenched the two films, and PET-MAD relaxed them, and then, with every mass set to 25 u, melted the middle of the stack at 5000 K, held it at 3200 K for 4.5 ps, cooled it to 1400 K in 9 ps and then to 100 K, and relaxed it. r²SCAN in VASP at 420 eV (PAW, Γ point, dipole correction) then relaxed it for up to 12 steps, towards 0.12 eV/Å. Atoms tagged 0 stayed where the potentials put them, and those tagged 2 moved as one body. A threshold shift is the vacuum step of a blank, which is the same stack with a layer of HfO₂, less this stack's. The learned potential is poor for open 4f shells, so it melted Y in place of Eu, and only the DFT relaxation tells the two apart. There Eu is trivalent, with its 4f electrons held in the core, so their levels are left out of the gap. Our DFT code has no PAW file of Eu, Gd or Yb with 4f in the core, so VASP calculated these cells. The undoped ones are our DFT code's.", "check_against_measurements": "This method missed its check: for six elements, differences between mean shifts were 0.32 V off, where 0.25 was allowed and predicting no change gives 0.44. That supports a large change's direction, and not its size. The other quantities are unchecked. Measured with Al alone, in other stacks: +40 mV for each 10¹⁴/cm² (Suarez-Segovia et al., IEEE Electron Device Letters), and +0.12 V for 0.56 nm of its oxide (Zheng et al., IEEE Transactions on Electron Devices, 2022). No measured shift was compared for Eu.", "limits": "There is no silicon channel, gate metal or fixed charge, and the layer was put at the interface by hand. The potentials have no explicit long-range electrostatics. PET-MAD's energies favour large dipoles more than r²SCAN's do, so it probably exaggerates differences between layers. The slab's free faces can set its gap. The melt's height is fixed by an assumed volume for each oxide, which the added thickness mostly repeats.", "note": "This is one small glass. Its step scatters from glass to glass by 0.6 to 1.2 V, depending on the layer, so only the mean of many is a prediction. A state's shares are of its weight inside VASP's PAW spheres, and another division would give other shares.", "zero_of_the_shifts": "The blank only adds HfO₂ to HfO₂, which should shift nothing, yet its vacuum step lies 0.26 ± 0.05 V from that of the stack with no layer, for an unknown cause. So the zero of these shifts is unsure by about that much, and those from the blank were mostly more negative than the measured ones. This layer's mean shift is negative from the blank and positive from the stack with no layer, so the calculation doesn't show which way it moves a threshold.", "threshold_shift_of_all_cells_V": {"mean": -0.202, "standard_error": 0.072, "cells": 128, "mean_from_the_stack_with_no_layer": 0.062}, "r2SCAN": {"vacuum_step_hafnia_less_silica_eV": -0.919, "slab_gap_eV": 4.455, "highest_filled_state_shares": {"Si": 0.0, "O": 0.93, "Hf": 0.03, "Al": 0.0, "Eu": 0.04}, "lowest_empty_state_shares": {"Si": 0.0, "O": 0.14, "Hf": 0.85, "Al": 0.0, "Eu": 0.0}, "threshold_shift_V": -0.865, "largest_force_left_eV_per_angstrom": 0.692, "dopants": {"Al": {"effective_coordination_number": 3.97, "oxygen_bond_angstrom": 1.768, "share_of_its_oxygens_on_Si": 0.54, "share_of_its_oxygens_on_Hf": 0.38}, "Eu": {"effective_coordination_number": 5.3, "oxygen_bond_angstrom": 2.326, "share_of_its_oxygens_on_Si": 0.56, "share_of_its_oxygens_on_Hf": 0.33}}, "Si_O_Si_bridges": 41, "oxygens_on_one_Si": 13, "O_O_bonds": 0}, "structure_from_the_learned_potentials": {"cell_angstrom": [10.5, 10.5, 29.0], "elements": "Si Si Si O O Si O Si O O O O O Si O Si O Si O O O Si O O Si O O O O O Si Si Si O Si Si O Si O O O O Si O Si O O O O O Si Si O O O Si Si O O O Si O O Si O O O O O O O O O O Hf O Hf Hf Hf O O Hf O O O O O O Hf Hf O Hf Hf O O Hf Hf O O Hf Hf Hf O O O Hf O Hf O Hf Hf O O O O O Hf O O Hf O O O O O O O O O O Hf O O O O O Hf O O Hf O O O Hf Al O Eu O O O Al Al Eu O O O O O O O Eu O Al Eu", "tags": "01111111100001010101110111110010001100111110011111000000000100001001011121112222112112211221212212122121211122121112112211112121121122212122222111111111111111111111", "positions_angstrom": [[6.223, 4.49, 6.687], [6.079, 4.315, 9.802], [8.456, 2.769, 10.762], [3.441, 2.362, 12.451], [8.095, 4.712, 16.308], [1.469, 5.475, 10.923], [1.007, 4.958, 9.445], [7.859, 5.26, 14.826], [1.578, 7.102, 10.702], [4.187, 0.811, 6.036], [7.568, 8.087, 6.138], [6.368, 3.982, 8.215], [7.666, 4.291, 5.939], [4.897, 5.444, 14.527], [9.73, 7.758, 7.619], [5.402, 9.9, 11.429], [4.166, 2.169, 8.231], [8.568, 2.597, 13.824], [9.373, 4.705, 7.874], [8.594, 2.196, 12.249], [2.583, 10.31, 13.863], [1.184, 9.669, 13.264], [4.89, 8.663, 6.492], [7.683, 3.93, 13.878], [8.238, 8.595, 11.682], [5.593, 5.858, 9.978], [7.503, 7.376, 10.924], [7.068, 9.985, 10.939], [3.679, 10.112, 8.33], [10.27, 10.38, 7.347], [7.466, 0.134, 9.413], [9.988, 9.17, 8.361], [6.169, 7.696, 6.947], [6.127, 0.39, 8.512], [6.12, 7.36, 10.08], [4.002, 3.774, 11.923], [9.416, 6.224, 5.59], [9.2, 7.764, 6.085], [9.875, 3.226, 10.218], [9.205, 6.119, 14.501], [0.486, 5.186, 12.134], [9.774, 8.571, 11.148], [0.881, 8.534, 10.603], [8.571, 9.499, 9.038], [10.389, 3.931, 8.886], [5.099, 8.392, 10.888], [8.047, 1.57, 9.742], [7.463, 4.021, 10.587], [2.906, 4.818, 11.321], [10.011, 2.966, 14.517], [9.216, 4.729, 6.243], [3.746, 9.859, 6.71], [6.428, 7.874, 8.571], [5.076, 3.48, 6.082], [2.205, 9.547, 6.17], [0.645, 10.102, 6.014], [0.906, 2.618, 6.344], [0.977, 9.071, 8.981], [0.717, 1.18, 5.542], [4.986, 3.455, 10.63], [3.995, 2.358, 6.61], [5.842, 6.102, 6.649], [2.51, 2.918, 6.218], [4.596, 0.791, 8.993], [4.62, 0.548, 10.584], [0.59, 2.769, 7.964], [10.373, 3.712, 5.668], [1.564, 9.533, 11.662], [10.183, 8.895, 5.319], [3.859, 6.658, 14.465], [5.172, 10.344, 12.961], [4.758, 4.522, 13.168], [9.876, 4.639, 21.859], [1.946, 3.24, 15.303], [7.921, 4.801, 18.235], [1.015, 5.808, 16.153], [1.127, 0.504, 22.152], [6.376, 8.413, 23.249], [2.872, 3.166, 23.251], [6.376, 9.887, 21.86], [4.734, 0.755, 19.896], [10.13, 2.242, 19.51], [6.376, 1.914, 21.666], [1.21, 0.807, 19.978], [6.535, 8.761, 18.025], [4.624, 1.87, 23.624], [1.126, 1.875, 23.624], [6.506, 0.776, 17.915], [6.416, 2.102, 19.533], [9.876, 3.168, 23.252], [2.877, 9.889, 21.866], [9.86, 7.385, 19.591], [6.373, 3.165, 23.251], [9.771, 8.674, 17.979], [1.126, 7.123, 23.625], [9.879, 8.417, 23.253], [4.857, 10.047, 17.991], [2.876, 1.917, 21.666], [8.061, 6.04, 19.988], [4.626, 0.503, 22.151], [4.624, 5.751, 22.145], [8.148, 9.955, 18.445], [6.379, 7.163, 21.662], [4.632, 6.04, 20.041], [8.122, 1.87, 23.623], [1.032, 10.026, 18.12], [6.269, 6.026, 18.081], [2.978, 2.02, 19.46], [8.127, 7.12, 23.618], [1.125, 5.756, 22.149], [6.343, 7.409, 19.538], [1.122, 4.317, 23.678], [8.59, 9.47, 15.832], [9.813, 0.703, 18.29], [2.922, 5.86, 18.118], [4.624, 4.311, 23.672], [1.058, 4.935, 18.003], [1.054, 6.017, 19.955], [9.882, 1.919, 21.668], [2.877, 8.415, 23.251], [1.24, 8.553, 19.578], [8.371, 3.252, 19.503], [1.044, 8.269, 14.119], [7.967, 0.723, 20.06], [8.124, 4.312, 23.674], [9.778, 5.99, 18.082], [9.878, 9.889, 21.865], [0.425, 0.702, 16.061], [1.349, 3.36, 19.532], [6.375, 4.636, 21.859], [2.827, 7.247, 19.598], [10.342, 0.006, 13.48], [4.627, 7.118, 23.618], [2.875, 7.166, 21.664], [9.887, 7.169, 21.665], [4.401, 1.694, 15.064], [8.125, 5.751, 22.147], [1.647, 8.6, 16.836], [2.873, 4.639, 21.863], [8.126, 0.501, 22.152], [4.628, 9.56, 23.676], [8.124, 9.561, 23.677], [1.128, 9.565, 23.681], [4.654, 4.657, 18.328], [3.81, 1.073, 13.569], [2.914, 0.407, 18.03], [10.211, 7.598, 16.002], [4.372, 8.492, 19.232], [4.848, 9.491, 16.038], [8.148, 8.541, 19.919], [9.576, 0.198, 15.032], [3.61, 3.008, 15.877], [0.689, 4.898, 14.2], [7.773, 8.898, 13.148], [6.435, 6.039, 14.638], [4.586, 3.309, 19.861], [10.496, 3.239, 17.446], [4.577, 4.52, 15.864], [6.326, 3.501, 18.063], [8.119, 1.251, 14.638], [3.056, 8.452, 15.232], [3.342, 3.102, 17.659], [0.52, 2.437, 15.948], [6.672, 9.935, 14.804]]}, "structure_after_r2SCAN": {"cell_angstrom": [10.5, 10.5, 29.0], "elements": "Si Si Si O O Si O Si O O O O O Si O Si O Si O O O Si O O Si O O O O O Si Si Si O Si Si O Si O O O O Si O Si O O O O O Si Si O O O Si Si O O O Si O O Si O O O O O O O O O O Hf O Hf Hf Hf O O Hf O O O O O O Hf Hf O Hf Hf O O Hf Hf O O Hf Hf Hf O O O Hf O Hf O Hf Hf O O O O O Hf O O Hf O O O O O O O O O O Hf O O O O O Hf O O Hf O O O Hf Al O Eu O O O Al Al Eu O O O O O O O Eu O Al Eu", "tags": "01111111100001010101110111110010001100111110011111000000000100001001011121112222112112211221212212122121211122121112112211112121121122212122222111111111111111111111", "positions_angstrom": [[6.223, 4.49, 6.687], [6.033, 4.284, 9.788], [8.459, 2.719, 10.728], [3.428, 2.266, 12.39], [8.365, 5.082, 16.015], [1.454, 5.507, 10.845], [1.087, 4.912, 9.38], [8.008, 5.526, 14.501], [1.787, 7.095, 10.537], [4.187, 0.811, 6.036], [7.568, 8.087, 6.138], [6.368, 3.982, 8.215], [7.666, 4.291, 5.939], [5.04, 5.272, 14.285], [9.73, 7.758, 7.619], [5.445, 9.9, 11.377], [4.166, 2.169, 8.231], [8.94, 2.831, 13.681], [9.373, 4.705, 7.874], [8.761, 2.165, 12.2], [2.724, 10.206, 13.833], [1.392, 9.467, 13.212], [4.89, 8.663, 6.492], [8.003, 4.13, 13.64], [8.449, 8.449, 11.842], [5.712, 5.85, 10.044], [7.592, 7.413, 10.953], [7.018, 10.086, 10.898], [3.679, 10.112, 8.33], [10.27, 10.38, 7.347], [7.475, 0.14, 9.414], [9.988, 9.17, 8.361], [6.169, 7.696, 6.947], [6.127, 0.39, 8.512], [6.202, 7.371, 10.104], [3.978, 3.661, 11.824], [9.416, 6.224, 5.59], [9.2, 7.764, 6.085], [9.812, 3.388, 10.242], [9.103, 6.643, 14.092], [0.392, 5.423, 12.024], [9.919, 8.444, 11.171], [0.999, 8.496, 10.558], [8.571, 9.499, 9.038], [10.389, 3.931, 8.886], [5.151, 8.362, 10.904], [8.195, 1.544, 9.644], [7.292, 3.809, 10.655], [2.792, 4.75, 11.512], [10.431, 3.215, 14.22], [9.216, 4.729, 6.243], [3.746, 9.859, 6.71], [6.428, 7.874, 8.571], [5.076, 3.48, 6.082], [2.205, 9.547, 6.17], [0.645, 10.102, 6.014], [0.906, 2.618, 6.344], [0.977, 9.071, 8.981], [0.717, 1.18, 5.542], [4.787, 3.493, 10.43], [3.995, 2.358, 6.61], [5.842, 6.102, 6.649], [2.51, 2.918, 6.218], [4.596, 0.791, 8.993], [4.568, 0.523, 10.573], [0.59, 2.769, 7.964], [10.373, 3.712, 5.668], [1.702, 9.502, 11.598], [10.183, 8.895, 5.319], [3.735, 6.231, 14.202], [5.23, 10.331, 12.912], [4.943, 4.317, 12.962], [10.186, 4.66, 21.573], [2.347, 3.277, 15.113], [8.241, 4.864, 17.95], [1.232, 5.816, 15.912], [1.437, 0.526, 21.866], [6.686, 8.434, 22.963], [3.182, 3.187, 22.965], [6.686, 9.908, 21.574], [5.049, 0.772, 19.653], [10.426, 2.272, 19.254], [6.685, 1.935, 21.38], [1.514, 0.833, 19.724], [6.802, 8.816, 17.856], [4.934, 1.891, 23.338], [1.435, 1.896, 23.338], [6.738, 0.834, 17.608], [6.742, 2.139, 19.254], [10.185, 3.189, 22.965], [3.187, 9.91, 21.58], [10.17, 7.452, 19.338], [6.682, 3.186, 22.965], [10.078, 8.735, 17.737], [1.436, 7.144, 23.339], [10.188, 8.438, 22.967], [5.127, 10.062, 17.849], [3.186, 1.938, 21.38], [8.353, 6.056, 19.71], [4.935, 0.524, 21.865], [4.933, 5.772, 21.858], [8.442, 9.992, 18.136], [6.688, 7.184, 21.376], [4.927, 6.038, 19.772], [8.431, 1.891, 23.336], [1.326, 10.085, 17.856], [6.564, 6.057, 17.839], [3.278, 2.026, 19.233], [8.436, 7.141, 23.332], [1.435, 5.777, 21.862], [6.663, 7.423, 19.293], [1.431, 4.338, 23.392], [8.676, 9.804, 15.906], [10.119, 0.742, 18.066], [3.239, 5.874, 17.821], [4.934, 4.332, 23.386], [1.343, 4.986, 17.789], [1.378, 6.036, 19.691], [10.191, 1.94, 21.382], [3.186, 8.436, 22.965], [1.57, 8.558, 19.266], [8.687, 3.287, 19.212], [1.431, 7.95, 13.842], [8.247, 0.758, 19.766], [8.434, 4.333, 23.388], [10.086, 6.052, 17.866], [10.188, 9.91, 21.578], [0.74, 0.889, 15.867], [1.652, 3.369, 19.238], [6.684, 4.658, 21.573], [3.138, 7.24, 19.339], [10.494, -0.373, 13.603], [4.937, 7.139, 23.332], [3.184, 7.187, 21.378], [10.196, 7.19, 21.379], [4.719, 1.595, 14.899], [8.434, 5.772, 21.861], [1.902, 8.666, 16.532], [3.182, 4.66, 21.577], [8.435, 0.522, 21.865], [4.938, 9.581, 23.39], [8.434, 9.582, 23.391], [1.438, 9.586, 23.395], [4.982, 4.665, 18.106], [3.897, 0.98, 13.479], [3.211, 0.426, 17.824], [10.36, 7.564, 15.748], [4.652, 8.488, 19.022], [5.082, 9.454, 15.92], [8.468, 8.555, 19.636], [9.8, 0.338, 15.031], [3.948, 2.926, 15.736], [1.529, 5.145, 13.863], [7.884, 9.049, 13.152], [6.45, 6.072, 14.315], [4.928, 3.315, 19.614], [10.737, 3.373, 17.186], [4.939, 4.408, 15.676], [6.666, 3.55, 17.795], [8.522, 1.559, 14.627], [3.405, 8.279, 15.087], [3.692, 3.077, 17.472], [0.814, 2.617, 15.674], [6.761, 10.424, 14.798]]}, "run_times": ["melt and quench of 2 cells with the learned potential PET-MAD, 64 runs (164 atoms): 2,429 to 6,359 s each on 4 vCPUs (AMD EPYC, Intel Xeon).", "r²SCAN relaxation in VASP, 128 runs (164 atoms): 1,006 to 4,947 s each on 16 vCPUs (AMD EPYC, Intel Xeon).", "HSE06 single point in VASP, 4 runs (164 atoms): 1,212 to 1,855 s each on 16 vCPUs (AMD EPYC)."]}